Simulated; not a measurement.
{"formula": "KCaBO3", "space_group": "C2/m", "property": "refractive index and optical absorption", "method": {"name": "r²SCAN by independent particles, moved to HSE06's gap, without excitons, local fields, phonons or spin–orbit coupling", "program": "dft", "known_error": "In our tests on 54 crystals with direct gaps over 1.2 eV, it missed the refractive index measured below the gap by 3% on average, while Abbe numbers were about a quarter too high, and absorption near the edge was often only half the measured."}, "notes": ["The remaining notes are on the crystal's structure and ground state.", "The gap in r²SCAN is typically 20 to 30% too narrow, by our tests."], "caution": "The crystal's structure or ground state is in some doubt; see the notes after the results.", "values": {"refractive_index_at_long_wavelengths": 1.62, "electronic_permittivity": 2.63, "refractive_index_at_589_nm": 1.64, "refractive_index_at_589_nm_by_polarisation": {"at 43° from c": 1.6, "along b": 1.66, "at 31° from a": 1.66}, "birefringence_at_long_wavelengths": 0.063, "birefringence_at_589_nm": 0.067, "abbe_number": 50, "onset_of_direct_absorption_at_1_per_μm_eV": 5.38, "onset_above_band_gap_eV": 0.63, "onset_of_direct_absorption_at_10_per_μm_eV": 6.68, "direct_absorption_at_589_nm_per_μm": 0, "efficiency_of_an_ideal_solar_cell_0.5_μm_thick_by_direct_absorption_percent": 0.0}, "structure": {"cell": {"a": 11.288, "b": 5.382, "c": 5.914, "beta": 102.81}, "sites": [["K", "2a", 0, 0, 0], ["K", "2c", 0, 0, 0.5], ["Ca", "4i", 0.2817, 0, 0.2729], ["B", "4i", 0.3164, 0, 0.7471], ["O", "4i", 0.2203, 0, 0.8594], ["O", "8j", 0.1384, 0.2814, 0.3208]], "relaxed_in": "r²SCAN", "starting_structure": "a guess, made by putting other elements into a structure that a learned potential had relaxed, and scaling its cell"}, "ground_state": {"method": "r²SCAN", "program": "dft", "energy_above_hull_meV_per_atom": 155, "magnetic_order": "none"}, "notes_on_the_results": {"notes": ["Every transition is moved up by 1.07 eV, which makes the least direct gap 4.76 eV, as in HSE06. That is also its band gap.", "The transition across r²SCAN's least direct gap, at Γ, is weak: its Kane energy 2|p|²/m is 0.05 eV, as a mean over polarisations. The first transition at that point whose mean Kane energy is 1 eV or more lies 2.89 eV higher.", "Direct absorption that is under 1 per μm, but can still matter in a thick piece, begins at the least direct gap of 4.76 eV.", "Some polarisation reaches 1 per μm at 5.26 eV, and at 6.28 eV all of them do, a spread of 1.02 eV. The first polarisation lies along b and the last at 31° from c, 90° apart.", "Up to 12 eV, the mean ε₂, smoothed by 0.1 eV, has peaks of 3.0 at 8.8 eV and 2.6 at 9.6 eV.", "The onsets share the error of HSE06's gap. In our tests on crystals other than halides to which it gave 4 to 6 eV, HSE06 missed 14 measured band gaps by 0.4 eV on average, nearly always too narrow, and 28 edges of absorption by as much, either way.", "The remaining notes are on the crystal's structure and ground state.", "The crystal's relaxation moved far from the starting structure.", "The crystal lies 155 meV per atom above another structure of this formula, one from Alexandria in space group P6_3/mmc."]}, "run_times": {"this_property": ["HSE06 single point with band energies (12 atoms, 36 k-points, bands at 5 k-points): 11 s on 16 vCPUs (AMD EPYC).", "r²SCAN single point with independent-particle optics (12 atoms, 96 k-points, 48-point k-mesh for the optics, 88 bands, k·p interpolation between the k-points): 26 s on 4 vCPUs (AMD EPYC).", "r²SCAN single point with independent-particle optics (12 atoms, 96 k-points, 1 k-point for the optics, 32 empty bands): 9 s on 4 vCPUs (AMD EPYC).", "Together these used 5.3 vCPU-minutes."]}}